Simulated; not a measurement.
{"formula": "Ca3Ag8Au", "space_group": "R3m", "property": "orbital make-up of the electronic states", "method": {"name": "r²SCAN, with Löwdin's projections of the states", "program": "our DFT code", "known_error": "In our tests on 61 crystals, our DFT code and VASP agreed within 0.05 eV on a centre and 1 point on a share nine times in ten, but another choice of orbitals often changes a share by 10 to 60% of itself, and typically moves a centre by 0.1 eV, or by 0.3 for an early metal's d and 0.7 for a metal's p."}, "notes": ["Our DFT code projects the states on free atoms' orbitals, made orthogonal by Löwdin's method, and our own script averages over energy, so counts and shares are approximate.", "A shell's centre is the mean energy of the middle 80% of its filled states, over all its element's atoms, and its marks are the means around their 10% and 90% points. Its count includes its share of the bonds, so a formally empty shell has one too.", "Energies are from the Fermi level, and states are counted down to −12 eV. A shell may have gaps between its marks, so its centre is a mean and needn't be a level. Weight in a distant band can pull a mark far out, and the centre too.", "Densities of states are of both spins, and are converged to about 5%, except beside narrow peaks and in dips. Those at the Fermi level are averaged over about 0.1 eV, so beside a steep edge they take in its tail.", "The empty d shell of Ca is projected on for the shares, and not for the counts.", "The d shell of Ca is wide enough to take in part of the neighbours' states, so its weight at the Fermi level can be too high.", "These states are calculated without spin–orbit coupling, which would split Au 5d."], "caution": "Some of these results are doubtful; see the notes after them.", "structure": {"cell": {"a": 5.6, "c": 27.651}, "sites": [["Ca", "3a", 0, 0, 0], ["Ca", "3a", 0, 0, 0.1307], ["Ca", "3a", 0, 0, 0.5216], ["Ag", "3a", 0, 0, 0.32], ["Ag", "3a", 0, 0, 0.8202], ["Ag", "9b", 0.1667, 0.8333, 0.403], ["Ag", "9b", 0.1679, 0.8321, 0.9037], ["Au", "3a", 0, 0, 0.6382]], "relaxed_in": "r²SCAN", "starting_structure": "a calculated one from the Alexandria database"}, "values": {"filled_shells": {"Ag 4d": {"electrons_per_atom": 9.9, "centre_eV": -5.06, "lower_mark_eV": -6.2, "upper_mark_eV": -3.9}, "Au 5d": {"electrons_per_atom": 9.8, "centre_eV": -4.01, "lower_mark_eV": -5.2, "upper_mark_eV": -3.3}}, "states_at_the_fermi_level_per_eV_per_atom": 0.39, "mean_states_per_eV_per_atom_in_ranges_from_the_fermi_level": {"−1.5 to 0 eV": 0.29, "−0.3 to 0 eV": 0.38, "0 to 0.3 eV": 0.48, "0 to 1.5 eV": 0.46}, "shares_at_the_fermi_level_percent": {"Ca 3d": 28, "Ag 4d": 8, "Au 5d": 1, "the rest": 63}, "states_at_the_fermi_level_per_eV_per_atom_of_its_element": {"Ca 3d": 0.44, "Ag 4d": 0.048, "Au 5d": 0.032}}, "ground_state": {"method": "r²SCAN", "program": "our DFT code", "energy_above_hull_meV_per_atom": 70, "magnetic_order": "none"}, "notes_on_the_results": {"notes": ["Within 1.5 eV of the Fermi level the density of states, per eV and atom and averaged over about 0.1 eV, is highest (0.53) at +0.55 eV. Within 1.5 eV of the Fermi level it is lowest (0.19) at the lower end of that range.", "The rest of the states lies in shells that aren't named, such as most elements' outer s, or in no orbital, as between the atoms. At the Fermi level it is so large that the named shells are a poor description. Most metals' empty p shells aren't projected on, so their neighbours' counts and shares take in part of that weight."]}, "run_times": {"this_property": ["Our DFT code, r²SCAN single point with density of states, 2 runs (12 atoms, 8×8×8 k-mesh, 14×14×14 k-mesh for the density of states): 2.5 to 3.6 min each on 16 vCPUs (Intel Xeon).", "Of these, the runs added for the analysis of the shells (methods run: r²SCAN) used 41 vCPU-minutes.", "Of these, the runs added for the analysis of the Fermi level (methods run: r²SCAN) used 58 vCPU-minutes.", "A calculation may also rest on runs that weren't added for it."]}}